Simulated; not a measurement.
{"formula": "La12Cu5In", "space_group": "Immm", "property": "relaxed structure and formation energy", "method": {"name": "r²SCAN", "program": "dft", "known_error": "On alloys and other crystals with few anions or none in our tests, it missed measured formation enthalpies by 0.05 eV per atom and volumes by 1.5% on average. Its competing phases and elements may have used any of our builds. Put on one zero, their energies agreed within 0.13 meV per atom in nine of ten, but about one magnetic run in fifty ended in another state."}, "notes": ["A learned potential took the relaxation's first steps, and DFT finished it. No distortion of lower symmetry was looked for, except any that an order of spins or orbitals brings, so the crystal may be unstable against one.", "The hull is built from a list of measured and predicted phases of these elements, in the same method. Most of those were relaxed by a learned potential and then loosely by DFT, which in a few left the potential's cell as it was.", "In our tests the cohesive energies of 22 transition metals missed by 0.4 eV per atom on average, and a compound carries its elements' errors in proportion.", "The states at the Fermi level are averaged over about 0.1 eV.", "A label such as La1 counts that element's sites, in the structure's order.", "The formation energy is relative to double hcp La, fcc Cu and tetragonal In.", "Our list of phases has no other structure of this formula, so none was compared."], "caution": "Some of these results are doubtful; see the notes after them.", "values": {"formation_energy_eV_per_atom": -0.153, "energy_above_hull_meV_per_atom": 29, "cohesive_energy_eV_per_atom": 3.99, "band_gap_eV": 0.0, "states_at_fermi_level_per_eV_per_atom": 1.04, "unenhanced_sommerfeld_coefficient_mJ_per_K2_per_mol_of_atoms": 2.46, "density_g_per_cm3": 6.45, "volume_Å3_per_atom": 30.03, "magnetic_order": "ferromagnetic", "kind_of_order_is_decided_in_this_method": false, "net_moment_μB_per_formula_unit": 0.61, "dimensions_of_bonding": 3, "is_polar": false, "nearest_neighbours_Å": {"Cu–Cu": 2.59, "La–Cu": 2.96, "La–In": 3.51}, "neighbours": {"La1": "3 Cu (1 at 2.99, 1 at 3.07 and 1 at 3.71 Å, the nearest two 75° apart), 9 La at 3.67 to 3.97 Å and 1 In at 3.71 Å", "La2": "3 Cu (1 at 2.96 and 2 at 3.03 Å), 1 In at 3.51 Å and 8 La at 3.66 to 3.92 Å", "La3": "4 Cu (2 at 3.00, 1 at 3.32 and 1 at 3.33 Å), 10 La at 3.67 to 4.07 Å and 1 In at 3.81 Å", "Cu1": "8 La (4 at 3.07 and 4 at 3.33 Å)", "Cu2": "1 Cu at 2.84 Å and 8 La (2 at 2.99, 4 at 3.03 and 2 at 3.32 Å)", "Cu3": "1 Cu at 2.59 Å and 8 La (2 at 2.96, 4 at 3.00 and 2 at 3.71 Å)", "In": "12 La (4 at 3.51, 4 at 3.71 and 4 at 3.81 Å) [icosahedron]"}, "lowest_mixture_of_other_formulas": [{"formula": "La2Cu", "space_group": "Pnma", "share_of_atoms": 0.667, "formation_energy_eV_per_atom": -0.115, "structure_is_by_analogy": true}, {"formula": "La3In", "space_group": "P6_3/mmc", "share_of_atoms": 0.222, "formation_energy_eV_per_atom": -0.392, "structure_is_by_analogy": true}, {"formula": "LaCu", "space_group": "Pnma", "share_of_atoms": 0.111, "formation_energy_eV_per_atom": -0.162, "structure_is_from": "the Materials Project"}], "energy_above_that_mixture_meV_per_atom": 29}, "structure": {"cell": {"a": 9.473, "b": 10.221, "c": 11.167}, "sites": [["La", "8l", 0, 0.1869, 0.2154], ["La", "8m", 0.307, 0, 0.3246], ["La", "8n", 0.2922, 0.1813, 0], ["Cu", "2a", 0, 0, 0], ["Cu", "4g", 0, 0.3608, 0], ["Cu", "4j", 0.5, 0, 0.1158], ["In", "2c", 0.5, 0.5, 0]], "relaxed_in": "r²SCAN", "before_relaxation": {"source": "a calculated one from the Alexandria database", "space_group": "Immm", "cell": {"a": 9.547, "b": 10.087, "c": 11.19}, "sites": [["La", "8l", 0, 0.1856, 0.2211], ["La", "8m", 0.3051, 0, 0.3226], ["La", "8n", 0.2902, 0.1845, 0], ["Cu", "2a", 0, 0, 0], ["Cu", "4g", 0, 0.3597, 0], ["Cu", "4j", 0.5, 0, 0.1162], ["In", "2c", 0.5, 0.5, 0]]}}, "notes_on_the_results": {"notes": ["Its moments are too faint for the states to be ranked, so the kind of order isn't decided.", "The La₃In in the mixture lies 6 meV per atom below a measured form, which is in space group Pm-3m (COD 1538828).", "The relaxed crystal is itself among the listed phases, one from Alexandria.", "DFT often gives a metal weak moments that the real one lacks, so this one's may not be real."]}, "run_times": {"relaxation_and_ground_state": ["The learned potential PET-MAD, first guess at the structure, which DFT may not use (18 atoms): 10 s on 4 vCPUs (Intel Xeon).", "r²SCAN single point, 2 runs (18 atoms): 36 s (72 k-points, light settings) and 2.2 min (3×3×3 k-mesh, spin-polarised) on 4 vCPUs (Intel Xeon).", "r²SCAN single point, 8 runs (18 atoms, spin-polarised): from 27 s (72 k-points, light settings) to 2.3 min (192 k-points) on 16 vCPUs, summing to 8.0 min.", "r²SCAN relaxation (18 atoms, 72 k-points, spin-polarised, 8 steps): 95 s on 16 vCPUs (AMD EPYC).", "r²SCAN single point with band energies (18 atoms, 192 k-points, bands at 90 k-points, spin-polarised): 4.1 min on 16 vCPUs (Intel Xeon).", "Together these used 3.8 vCPU-hours."]}}